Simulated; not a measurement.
{"formula": "La3PN", "space_group": "P2_1/m", "property": "magnetic moments under pressure", "method": {"name": "r²SCAN+rVV10, from cells of slightly less and more volume with the shape and atoms relaxed, at 0 K", "program": "dft", "known_error": "In our tests of r²SCAN on three strongly magnetic metals, the net moment's fall with pressure was within 12% of the measured one in two of them, but three times too small in YFe₂, and in 29 crystals whose d ln m/d ln V was 1 or more, another meta-GGA found no magnetic order in half, and typically differed by a factor of two in the rest."}, "notes": ["The remaining notes are on the crystal's structure and ground state.", "r²SCAN+rVV10 can give a metal moments that are too large, or that the real one lacks, and can choose the wrong order."], "caution": "The crystal's structure or ground state is in some doubt; see the notes after the results.", "structure": {"cell": {"a": 6.847, "b": 4.106, "c": 10.824, "beta": 97.61}, "sites": [["La", "2e", 0.1593, 0.25, 0.1089], ["La", "2e", 0.2803, 0.25, 0.7673], ["La", "2e", 0.7622, 0.25, 0.558], ["P", "2e", 0.4693, 0.25, 0.3346], ["N", "2e", 0.0216, 0.25, 0.884]], "relaxed_in": "r²SCAN+rVV10", "starting_structure": "a calculated one from the Alexandria database"}, "values": {"log_moment_slope_with_log_volume": 1.83, "hydrostatic_bulk_modulus_GPa": 39.0}, "ground_state": {"method": "r²SCAN+rVV10", "program": "dft", "energy_above_hull_meV_per_atom": 104, "magnetic_order": "ferromagnetic", "kind_of_order_is_decided_in_this_method": false}, "notes_on_the_results": {"notes": ["With 2% less and more volume (steps of 0.02 in ln V), and the shape and atoms relaxed, in the same magnetic order, the pressure changes by +0.79 and −0.77 GPa, which is a bulk modulus of 39.0 GPa. Each 1% of volume changes a by 0.31%, b by 0.35% and c by 0.31%, and the angles too.", "The integral of the spin density's size, which is 0.22 μB per atom, changes by −3.74% when squeezed and by +3.57% when stretched, so d ln m/d ln V is 1.83. The net moment changes by +0.024 and −0.019 μB per formula unit.", "The remaining notes are on the crystal's structure and ground state.", "The magnetic order is undecided, since a rougher run with opposed spins, which are slight within the atomic spheres, ended near or below parallel spins and wasn't followed up."]}, "run_times": {"this_property": ["r²SCAN+rVV10 relaxation in a fixed cell, 7 runs (10 atoms, 288 k-points, spin-polarised): from 59 s to 3.3 min (both of those: 5 steps) on 16 vCPUs, summing to 14 min."]}}